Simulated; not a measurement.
{"formula": "NdPt5", "space_group": "P6/mmm", "property": "surface energy and work function", "of": {"face": "(1 0 -1 1)", "terminations": ["half a plane of Pt, with Pt at 0.53 Å and Pt at 1.07 Å beneath it as cut", "half a plane of Pt, with NdPt2 at 1.07 Å beneath it as cut"]}, "method": {"name": "r²SCAN on a slab", "program": "our DFT code", "known_error": "In our r²SCAN tests, work functions were 0.2 eV too low on average and up to 0.7 (37 faces of 16 crystals), and five elements' mean surface energies within 21% of measurement; compounds' are untested."}, "notes": ["The surface stress is rough: in our test on one face of a metal, it went from 0.8 to 1.9 N/m with the mesh and the thickness.", "The cut leaves half of one plane on each side, and a face that ends in a whole plane can have very different values.", "The cut breaks 27.5 Pt–Pt (2.69 to 3.10 Å) and 24.6 Nd–Pt (3.10 to 3.48 Å) bonds per nm², for the two new faces together.", "The slab's two sides differ, so its energy and stress are their means, and any pair of numbers is in the order of the terminations.", "The slab is bare and stoichiometric. A learned potential (PET-OMat) chose its cut and starting positions, from which r²SCAN relaxed it, with its middle held. A reconstruction may have been missed, and no other thickness was tried.", "The values leave out spin–orbit coupling.", "The remaining notes are on the crystal's structure and ground state.", "Nd is calculated as trivalent, with its 4f electrons held in the core, so their moment and levels are left out. Its PAW file is pslibrary's, regenerated with an added f projector that was set by agreement with VASP.", "The ground state's values with spin–orbit coupling are our DFT code's without it, plus the changes that VASP finds in r²SCAN, since our DFT code can't add it with our PAW files that hold 4f electrons in the core."], "structure": {"cell": {"a": 5.375, "c": 4.415}, "sites": [["Nd", "1a", 0, 0, 0], ["Pt", "2c", "1/3", "2/3", 0], ["Pt", "3g", 0.5, 0, 0.5]], "relaxed_in": "r²SCAN", "starting_structure": "a measured one from the Crystallography Open Database", "slab": {"atoms": 60, "thickness_A": 16.0, "surface_cell": {"a": 5.38, "b": 12.83, "gamma": 90.0}}}, "values": {"mean_surface_energy_J_per_m2": 1.84, "work_function_eV": [5.09, 4.39], "mean_tensile_surface_stress_averaged_over_directions_N_per_m": 1.9, "outer_atoms_move_out_from_slab_middle_A": [{"Pt": -0.3}, {"Pt": -0.15}]}, "ground_state": {"method": "r²SCAN", "program": "our DFT code", "energy_above_hull_meV_per_atom": 0, "magnetic_order_without_4f_moments": "none"}, "notes_on_the_results": {"notes": ["Another cut of this face gives 1.87 J/m², as the mean of its two sides.", "Another cut of this face gives 1.87 J/m²."]}, "run_times": {"this_property": ["The learned potential PET-OMat, first guess at the structure, which DFT may not use (6 atoms): 11 s on 4 vCPUs (AMD EPYC).", "The learned potential PET-OMat, screening and relaxations of candidate slabs, 4 runs (at most 112 atoms): from 47 s (1 face) to 4.1 min (12 faces) on 16 vCPUs (AMD EPYC), summing to 6.7 min.", "Our DFT code, r²SCAN relaxation in a fixed cell, 7 runs (cell with vacuum): from 31 s (24 atoms, 49 k-points, 4 steps) to 5.6 min (60 atoms, 24 k-points, 6 steps) on 16 vCPUs (Intel Xeon), summing to 18 min.", "Our DFT code, r²SCAN single point, 11 runs: from 23 s (12 atoms, 1,155 k-points) to 4.6 min (60 atoms, 55 k-points, cell with vacuum) on 16 vCPUs, summing to 21 min.", "Our DFT code, r²SCAN single point, 3 runs (6 atoms): from 23 s (1,815 k-points) to 94 s (2,541 k-points) on 4 vCPUs (Intel Xeon), summing to 3.2 min.", "Together these used 12 vCPU-hours.", "These runs were for 7 cuts of its faces together."]}}